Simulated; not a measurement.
{"formula": "CoNi2Rh", "space_group": "Ama2", "property": "orbital make-up of the electronic states", "method": {"name": "r²SCAN, with Löwdin's projections of the states", "program": "our DFT code", "known_error": "In our tests on 61 crystals, our DFT code and VASP agreed within 0.05 eV on a centre and 1 point on a share nine times in ten, but another choice of orbitals often changes a share by 10 to 60% of itself, and typically moves a centre by 0.1 eV, or by 0.3 for an early metal's d and 0.7 for a metal's p."}, "notes": ["Our DFT code projects the states on free atoms' orbitals, made orthogonal by Löwdin's method, and our own script averages over energy, so counts and shares are approximate.", "A shell's centre is the mean energy of the middle 80% of its filled states, over all its element's atoms, and its marks are the means around their 10% and 90% points. Its count includes its share of the bonds, so a formally empty shell has one too.", "Energies are from the Fermi level, and states are counted down to −12 eV. A shell may have gaps between its marks, so its centre is a mean and needn't be a level. Weight in a distant band can pull a mark far out, and the centre too.", "Densities of states are of both spins, and are converged to about 5%, except beside narrow peaks and in dips. Those at the Fermi level are averaged over about 0.1 eV, so beside a steep edge they take in its tail.", "The rest of the states lies in shells that aren't named, such as most elements' outer s, or in no orbital, as between the atoms. Most metals' empty p shells aren't projected on, so their neighbours' counts and shares take in part of that weight.", "The remaining notes are on the crystal's structure and ground state.", "r²SCAN puts the magnetic metals Cr, Fe and Co too low in energy beside many of their compounds, so one that has been made can seem unstable, most of all where that element is among its competing phases.", "r²SCAN can give a metal moments that are too large, or that the real one lacks, and can choose the wrong order."], "caution": "The crystal's structure or ground state is in some doubt; see the notes after the results.", "values": {"filled_shells": {"Co 3d": {"electrons_per_atom": 7.7, "centre_eV": -2.98, "lower_mark_eV": -5.1, "upper_mark_eV": -0.9}, "Ni 3d": {"electrons_per_atom": 8.8, "centre_eV": -2.4, "lower_mark_eV": -4.5, "upper_mark_eV": -0.8}, "Rh 4d": {"electrons_per_atom": 8.4, "centre_eV": -3.28, "lower_mark_eV": -5.5, "upper_mark_eV": -1.0}}, "states_at_the_fermi_level_per_eV_per_atom": 0.94, "mean_states_per_eV_per_atom_in_ranges_from_the_fermi_level": {"−1.5 to 0 eV": 1.44, "−0.3 to 0 eV": 0.84, "0 to 0.3 eV": 1.03, "0 to 1.5 eV": 0.91}, "shares_at_the_fermi_level_percent": {"Ni 3d": 52, "Co 3d": 21, "Rh 4d": 17, "the rest": 10}, "states_at_the_fermi_level_per_eV_per_atom_of_its_element": {"Co 3d": 0.78, "Ni 3d": 0.98, "Rh 4d": 0.65}}, "structure": {"cell": {"a": 4.087, "b": 8.823, "c": 5.127}, "sites": [["Co", "4b", 0.25, 0.0826, 0], ["Ni", "4b", 0.25, 0.0821, 0.4843], ["Ni", "4b", 0.25, 0.3368, 0.7464], ["Rh", "4b", 0.25, 0.3356, 0.2424]], "relaxed_in": "r²SCAN", "starting_structure": "a calculated one from the Alexandria database"}, "ground_state": {"method": "r²SCAN", "program": "our DFT code", "energy_above_hull_meV_per_atom": 2, "magnetic_order": "ferromagnetic"}, "notes_on_the_results": {"notes": ["Within 1.5 eV of the Fermi level the density of states, per eV and atom and averaged over about 0.1 eV, is highest (2.46) at the lower end of that range. Within 1.5 eV of the Fermi level it is lowest (0.34) at +1.40 eV.", "The remaining notes are on the crystal's structure and ground state.", "The ground state leaves out spin–orbit coupling, which is strong on Rh, and can change or remove the moments, and with them the order and any gap."]}, "run_times": {"this_property": ["Our DFT code, r²SCAN single point with density of states (8 atoms, 576 k-points, 3,600-point k-mesh for the density of states, spin-polarised): 1.9 min on 16 vCPUs (AMD EPYC)."]}}